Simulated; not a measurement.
{"formula": "Pt2Al3", "space_group": "P-3m1", "property": "relaxed structure and ground state", "method": {"name": "PBEsol", "program": "dft", "in_general": "The crystal is relaxed with density functional theory in a plane-wave PAW code, using PBEsol, a GGA functional, with spin. DFT starts from a learned potential's guess (PET-MAD or PET-OMat) where that lies near the starting structure, and from the starting structure too where the guess goes far. A few collinear magnetic orders are tried wherever a moment survives, and the relaxation keeps the starting symmetry unless such an order lowers it. All this is at 0 K, for perfectly ordered crystals, without zero-point energy, spin–orbit coupling, a Hubbard U or long-range dispersion forces."}, "structure": {"cell": {"a": 4.205, "c": 5.181}, "sites": [["Pt", "2d", "1/3", "2/3", 0.1645], ["Al", "1a", 0, 0, 0], ["Al", "2d", "1/3", "2/3", 0.6464]], "relaxed_in": "PBEsol", "starting_structure": "a calculated one from the Materials Project", "before_relaxation": {"space_group": "P-3m1", "cell": {"a": 4.207, "c": 5.189}, "sites": [["Pt", "2d", "1/3", "2/3", 0.1661], ["Al", "1a", 0, 0, 0], ["Al", "2d", "1/3", "2/3", 0.6468]]}}, "values": {"volume_Å3_per_atom": 15.87, "density_g_per_cm3": 9.86, "formation_energy_eV_per_atom": -0.989, "band_gap_eV": 0.0, "magnetic_order": "none"}, "notes_on_the_results": {"notes": ["Relaxed Pt₂Al₃: space group P-3m1, 5 atoms in the primitive cell, 15.87 Å³ per atom, 9.86 g/cm³", "Neighbours: Pt has 8 Al at 2.50 to 2.68 Å and 3 Pt at 2.97 Å. Al1 has 6 Pt at 2.57 Å and 6 Al at 3.04 Å. Al2 has 5 Pt (1 at 2.50, 3 at 2.62 and 1 at 2.68 Å) and 6 Al (3 at 2.86 and 3 at 3.04 Å).", "Formation energy: −0.989 eV per atom, from fcc Pt (space group Fm-3m) and fcc Al (space group Fm-3m).", "Magnetism: no moments. No lower state came from starting with parallel spins.", "Band gap (PBEsol): none, so it is a metal. The density of states at the Fermi level, averaged over about 0.1 eV, is 0.18 per eV per atom."]}, "run_times": {"this_calculation": ["PBEsol single point, 5 runs (5 atoms): from 2 s (144 k-points, spin-polarised) to 5 s (1,152 k-points) on 4 vCPUs (AMD EPYC), summing to 18 s.", "PBEsol relaxation, 2 runs (5 atoms): 5 s (525 k-points, 5 steps) and 7 s (1,152 k-points, 4 steps) on 4 vCPUs (AMD EPYC).", "PBEsol single point with band energies (5 atoms, 800 k-points, bands at 330 k-points): 7 s on 4 vCPUs (AMD EPYC).", "Together these used 2.5 vCPU-minutes."]}}